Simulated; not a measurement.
{"formula": "BaCd2", "space_group": "Imma", "property": "optical response and colour of a metal", "method": {"name": "r²SCAN", "program": "dft", "known_error": "In our tests on 21 metals, its reflectance near 633 nm missed the measured one by 4 percentage points in the median, but by 19 to 28 in copper, TiN and AuAl₂, and in an earlier test by 38 in VN."}, "notes": ["The spectrum is that of independent particles, without local fields or spin–orbit coupling. The free electrons' damping isn't calculated, but taken as 0.1 eV. The transitions between bands are smeared by 0.1 eV, and their lifetimes, which would smooth peaks and dips, are left out.", "A reflectance is a flat surface's at normal incidence, and the colour is that of its mirror reflection in daylight. They and ε are means over polarisations. The film is free-standing and has that mean ε, and the sunlight is AM1.5G. The sphere is far smaller than the wavelength, and a value for a range is a mean over photon energy. The dip is the lowest clear local minimum from 390 to 750 nm, and its place is only rough.", "The lowest plasmon is taken as the first energy at which ε₁ rises through zero with an ε₂ under 2, or under 5 if that zero is sharp. The strongest peak of energy loss can lie far higher."], "structure": {"cell": {"a": 5.292, "b": 8.455, "c": 8.541}, "sites": [["Ba", "4e", 0, 0.25, 0.0522], ["Cd", "8h", 0, 0.0669, 0.663]], "relaxed_in": "r²SCAN", "starting_structure": "a calculated one from the Materials Project"}, "values": {"unscreened_plasma_energy_of_free_electrons_eV": 2.99, "least_unscreened_plasma_energy_over_polarisations_eV": 2.63, "polarisation_of_plasmon_and_onset": "along a", "lowest_plasmon_eV": 7.69, "interband_onset_eV": null, "reflectance_percent": {"450 nm": 52, "550 nm": 59, "633 nm": 61, "650 nm": 60}, "permittivity_at_633_nm": {"ε1": -7.1, "ε2": 18}, "dip_in_reflectance": {"wavelength_nm": 450, "reflectance_percent": 52}, "interband_ε2": {"0.5 eV": 81, "0.75 eV": 50, "1 eV": 24, "1.25 eV": 19, "1.5 eV": 21, "2 eV": 17, "3 eV": 8.4, "5 eV": 2.9}, "plasmonic_quality_−ε1/ε2_at_633_nm": 0.4, "colour_CIELAB": {"L*": 82, "a*": 0, "b*": 6, "C*": 6}, "sunlight_absorbed_by_an_opaque_piece_percent": 38, "daylight_through_a_10_nm_film_percent": 31, "width_of_hyperbolic_range_eV": 0.0, "absorption_of_a_small_sphere_in_water_um2_per_um3": {"400 to 700 nm": 24, "700 to 1350 nm": 6.4}, "mean_interband_ε2_from_800_to_2500_nm": 35}, "ground_state": {"method": "r²SCAN", "program": "dft", "energy_above_hull_meV_per_atom": 0, "magnetic_order": "none"}, "notes_on_the_results": {"notes": ["The free electrons' plasma energy is 2.99 eV (3.4 along a, 2.6 along b and 2.9 along c). The plasmon is given for light polarised along a, where the crystal conducts best. With the transitions between bands, the lowest plasmon lies at 7.69 eV, where that polarisation's ε₁ rises through zero and ε₂, with the free electrons' part, is 0.91. By axis, the lowest plasmons are: 7.69 eV along a, 7.74 eV along b and 7.86 eV (a zero at 1.20 eV is too damped) along c.", "For light polarised along a, the ε₂ of the transitions between bands is already over 1 at 0.3 eV, the lowest energy that is looked at, so no onset is given. A clear window, in which it stays under 1 just above the plasmon, is looked for only where the plasmon lies under 5 eV.", "At 633 nm, depending on the polarisation, it reflects 62% along a, 58% along b and 63% along c, a contrast of 5 points.", "The absorption of a small sphere of it in water has no strong, clear peak between 0.5 and 5 eV, but rises to 160 μm² per μm³ by 5 eV. The sphere's plasmon needs ε₁ near −3.5 and a small ε₂.", "From 1.20 eV to 1.51 eV, ε₁ is negative for one polarisation and positive for another, and that is the widest of several such stretches. But to count as hyperbolic it has to be larger in size than ε₂ in both, and no such range is 0.05 eV wide. Within that stretch it comes nearest at 1.32 eV, where ε is −10 + 18i along a, −3.9 + 21i along b and 3.0 + 24i along c."]}, "run_times": {"this_property": ["r²SCAN single point with independent-particle optics (6 atoms, 320 k-points, 62 empty bands): 34 min on 4 vCPUs (AMD EPYC)."]}}